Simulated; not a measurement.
{"formula": "Sr3MgMn2O7", "space_group": "Pmm2", "property": "orbital make-up of the electronic states", "method": {"name": "r²SCAN+U (U = 1.7 eV on Mn), with Löwdin's projections of the states", "program": "our DFT code", "known_error": "In our tests on eleven compounds of Cr to Ni, VASP's U, which acts on other orbitals than our DFT code's, gave the d states 1 to 9 points more of the valence edge, in one made the lowest empty state another band's, and moved the d states' centre up by up to 0.4 eV and the anion's p down by up to 0.6 in the five where those were compared, while another choice of orbitals often changes a share by 10 to 60% of itself."}, "notes": ["Our DFT code projects the states on free atoms' orbitals, made orthogonal by Löwdin's method, and our own script averages over energy, so counts and shares are approximate.", "A shell's centre is the mean energy of the middle 80% of its filled states, over all its element's atoms, and its marks are the means around their 10% and 90% points. Its count includes its share of the bonds, so a formally empty shell has one too.", "What a shell has below the lowest energy that is counted, as in the 2s bands of N, O and F, is left out, so its count can be short.", "Energies are from the Fermi level, and states are counted down to −12 eV. A shell may have gaps between its marks, so its centre is a mean and needn't be a level. Weight in a distant band can pull a mark far out, and the centre too.", "The U lowers the filled states of the shell that it acts on and raises the empty ones, so these figures depend on its size.", "Densities of states are of both spins, and are converged to about 5%, except beside narrow peaks and in dips. Those at the Fermi level are averaged over about 0.1 eV, so beside a steep edge they take in its tail.", "The rest of the states lies in shells that aren't named, such as most elements' outer s, or in no orbital, as between the atoms. Most metals' empty p shells aren't projected on, so their neighbours' counts and shares take in part of that weight.", "The empty d shell of Sr is projected on for the shares, and not for the counts.", "The d shell of Sr is wide enough to take in part of the neighbours' states, so its weight at the Fermi level can be too high.", "The remaining notes are on the crystal's structure and ground state.", "r²SCAN+U can choose the wrong magnetic order, or give one to a crystal that really has none."], "caution": "The crystal's structure or ground state is in some doubt; see the notes after the results.", "structure": {"cell": {"a": 3.701, "b": 3.968, "c": 11.588}, "sites": [["Sr", "1a", 0, 0, 0], ["Sr", "1a", 0, 0, 0.3023], ["Sr", "1d", 0.5, 0.5, 0.526], ["Mg", "1d", 0.5, 0.5, 0.8126], ["Mn", "1a", 0, 0, 0.6993], ["Mn", "1d", 0.5, 0.5, 0.1519], ["O", "1a", 0, 0, 0.5228], ["O", "1b", 0, 0.5, 0.1502], ["O", "1b", 0, 0.5, 0.7209], ["O", "1c", 0.5, 0, 0.1508], ["O", "1c", 0.5, 0, 0.783], ["O", "1d", 0.5, 0.5, 0.322], ["O", "1d", 0.5, 0.5, 0.9804]], "relaxed_in": "r²SCAN+U (U = 1.7 eV on Mn)", "starting_structure": "a calculated one from the Materials Project"}, "values": {"filled_shells": {"Mn 3d": {"electrons_per_atom": 5.0, "centre_eV": -4.47, "lower_mark_eV": -6.6, "upper_mark_eV": -1.7}, "O 2p": {"electrons_per_atom": 5.3, "centre_eV": -3.84, "lower_mark_eV": -6.1, "upper_mark_eV": -2.2}}, "states_at_the_fermi_level_per_eV_per_atom": 0.053, "mean_states_per_eV_per_atom_in_ranges_from_the_fermi_level": {"−1.5 to 0 eV": 0.084, "−0.3 to 0 eV": 0.063, "0 to 0.3 eV": 0.049, "0 to 1.5 eV": 0.091}, "shares_at_the_fermi_level_percent": {"Mn 3d": 48, "O 2p": 43, "Sr 4d": 2, "the rest": 7}, "states_at_the_fermi_level_per_eV_per_atom_of_its_element": {"Sr 4d": 0.005, "Mn 3d": 0.16, "O 2p": 0.042}}, "ground_state": {"method": "r²SCAN+U", "program": "our DFT code", "energy_above_hull_meV_per_atom": 65, "magnetic_order": "ferrimagnetic", "kind_of_order_is_decided_in_this_method": false}, "notes_on_the_results": {"notes": ["Within 1.5 eV of the Fermi level the density of states, per eV and atom and averaged over about 0.1 eV, is highest (0.19) at −1.25 eV. Within 1.5 eV of the Fermi level it is lowest (0.038) at +0.50 eV.", "The remaining notes are on the crystal's structure and ground state.", "Learned potentials relaxed some other structures of this formula and put them higher, and DFT didn't calculate them, so one may still be lower.", "The magnetic order is undecided, since the lowest states are too close to rank with confidence.", "The electrons with a U may settle in several states, and this is the lowest that a search found in this cell.", "The crystal comes out as a metal with its U, which suits insulators: a U favours moments, and an order of charges or orbitals that would open a gap can be missed."]}, "run_times": {"this_property": ["Our DFT code, r²SCAN+U single point with density of states, 2 runs (52 atoms, 75 k-points, 486-point k-mesh for the density of states, spin-polarised): 16 min each on 16 vCPUs (AMD EPYC).", "Of these, the runs added for the analysis of the shells (methods run: r²SCAN+U) used 4.3 vCPU-hours.", "Of these, the runs added for the analysis of the Fermi level (methods run: r²SCAN+U) used 4.3 vCPU-hours.", "A calculation may also rest on runs that weren't added for it."]}}